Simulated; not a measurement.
{"formula": "Co5GaAl2B2", "space_group": "P4/mbm", "property": "magnetic ground state among collinear orders", "method": {"name": "r²SCAN", "program": "dft", "known_error": "On metals of V to Ni other than oxides and halides in our tests, it told rightly whether a magnet has a net moment or is an antiferromagnet in 82 of 96, made strong magnets' net moments 14% too large on average, and gave moments to 13 of 22 that have no magnetic order. Its competing phases and elements may have used any of our builds. Put on one zero, their energies agreed within 0.13 meV per atom in nine of ten, but about one magnetic run in fifty ended in another state."}, "notes": ["The moments are spins alone, and a site's is that within a sphere whose radius is about 0.4 of its atom's shortest bond.", "A label such as Co1 counts that element's sites, in the structure's order.", "r²SCAN puts the magnetic metals Cr, Fe and Co too low in energy beside many of their compounds, so one that has been made can seem unstable, most of all where that element is among its competing phases.", "Plain r²SCAN's moments in the antiferromagnetic metals that we tested were about right where the measured ones are large, but 1 to 2 μB too high where those are about 2 μB or less. Plain r²SCAN also gives moments, small or large, to many metals that have no magnetic order."], "caution": "Some of these results are doubtful; see the notes after them.", "structure": {"cell": {"a": 8.484, "c": 2.789}, "sites": [["Co", "2c", 0, 0.5, 0.5], ["Co", "8j", 0.0721, 0.2172, 0.5], ["Ga", "2a", 0, 0, 0], ["Al", "4g", 0.175, 0.675, 0], ["B", "4g", 0.3762, 0.8762, 0]], "relaxed_in": "r²SCAN", "starting_structure": "a calculated one from the Alexandria database"}, "values": {"magnetic_order": "antiferromagnetic", "kind_of_order_is_decided_in_this_method": true, "net_moment_μB_per_formula_unit": 0.0, "site_moments_μB": {"Co1": [0.47, -0.47], "Co2": [0.35, -0.35]}, "list_of_orders": [{"order": "the ground state's order (spins opposed in all of the Co1–Co2 pairs at 2.47 Å, all of the Co2–Co2 pairs at 2.75 Å and none at 2.78 Å)", "energy_meV_per_magnetic_atom": -8.1}, {"order": "spins opposed in all of the Co1–Co2 pairs at 2.47 Å, half of the Co2–Co2 pairs at 2.75 Å and none at 2.78 Å", "energy_meV_per_magnetic_atom": -6.3}, {"order": "parallel spins (0.4 μB on only 1/5 of the Co)", "energy_meV_per_magnetic_atom": 0}]}, "ground_state": {"method": "r²SCAN", "program": "dft", "energy_above_hull_meV_per_atom": 18}, "notes_on_the_results": {"notes": ["By their coarse meshes of k-points, the list's energies can be several meV off.", "Spins are opposed in all of the Co1–Co2 pairs at 2.48 Å and in none of the Co2–Co2 pairs at 2.53 Å. DFT often gives a metal weak moments that the real one lacks, so this one's may not be real.", "This is the lowest state found from nine collinear starts. The list's distances and energies, per Co, are from rougher runs with fewer k-points, on the structure relaxed from parallel spins. With the two compared states relaxed and with the full k-points, this state lies 8.9 meV per Co below parallel spins. The list leaves out the state without moments, which lies at +5.6."]}}